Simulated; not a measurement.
{"formula": "Pd2Te3", "space_group": "R-3c", "property": "band gap", "method": {"name": "HSE06, without phonons or spin–orbit coupling, but for the values that name the coupling", "program": "our DFT code", "known_error": "In our tests HSE06 closed several narrow gaps, of up to 0.3 eV, and an optical one of 0.75 eV. A zero can also be false where the real crystal has a lower symmetry."}, "notes": ["The calculation keeps the crystal's symmetry, so it could miss a gap that needs orbitals or charges to order, or atoms to pair."], "caution": "The crystal's structure or ground state is in some doubt; see the notes after the results.", "structure": {"cell": {"a": 6.962, "c": 17.551}, "sites": [["Pd", "12c", 0, 0, 0.1522], ["Te", "18e", 0.3072, 0, 0.25]], "relaxed_in": "r²SCAN+rVV10", "starting_structure": "a calculated one from the Alexandria database"}, "values": {"band_gap_eV": 0.0, "band_gap_with_spin_orbit_eV": 0.0}, "ground_state": {"method": "r²SCAN+rVV10", "program": "our DFT code", "energy_above_hull_meV_per_atom": 57, "band_gap_eV": 0.0, "band_gap_with_spin_orbit_eV": 0.0, "magnetic_order": "none"}, "repeats": [{"of": "relaxation and ground state", "report": ["VASP relaxed Pd₂Te₃ again in r²SCAN+rVV10, from our DFT code's structure but with its own starting spins, with VASP's own PAW files and energies of the elements. Our DFT code's values are in brackets.", "It has space group R-3c, with a = 7.020 Å (6.962 Å), c = 17.215 Å (17.551 Å), and no atom shifted by more than 0.022 Å within the cell.", "Formation energy: −0.300 eV per atom (−0.302).", "Volume: 24.49 Å³ per atom (24.56).", "Gap in HSE06: 0.00 eV (0.00).", "Gap in r²SCAN+rVV10: 0.00 eV (0.00)."], "run_times": {"this_calculation": ["The learned potential PET-OMat, finite-difference Hessian to precondition DFT's relaxation (10 atoms): 7 s on 4 vCPUs (AMD EPYC).", "Our DFT code, HSE06 single point with band energies (10 atoms, 9 k-points, bands at 3 k-points): 8 s on 16 vCPUs (AMD EPYC)."]}}, {"of": "HSE06 with spin–orbit coupling", "report": ["HSE06 with spin–orbit coupling couldn't be repeated in VASP, which repeats only a gap that is there both with the coupling and without it."]}], "notes_on_the_results": {"notes": ["When HSE06 is made self-consistent with spin–orbit coupling, there is still no gap.", "The remaining notes are on the crystal's structure and ground state.", "Another structure of this formula, one from OQMD in space group P-3m1, lies 45 meV per atom below the crystal."]}, "run_times": {"this_property": ["Our DFT code, HSE06 single point with band energies (10 atoms, 4×4×4 k-mesh, bands at 7 k-points): 60 s on 16 vCPUs (Intel Xeon).", "Our DFT code, HSE06 single point (10 atoms, 4×4×4 k-mesh): 36 s on 16 vCPUs (Intel Xeon).", "Our DFT code, r²SCAN+SOC single point with band energies (10 atoms, 5×5×5 k-mesh, with a search for the band edges over many further k-points): 38 s on 16 vCPUs (Intel Xeon).", "Our DFT code, HSE06+SOC single point with band energies (10 atoms, 4×4×4 k-mesh, bands at 1 k-point): 92 s on 32 vCPUs (AMD EPYC).", "Our DFT code, r²SCAN single point, 2 runs (10 atoms): 7 s (50 k-points) and 20 s (7×7×7 k-mesh) on 4 vCPUs (Intel Xeon).", "Our DFT code, r²SCAN single point with band energies (10 atoms, 6×6×6 k-mesh, bands at 111 k-points): 19 s on 16 vCPUs (Intel Xeon).", "Together these used 92 vCPU-minutes."]}}